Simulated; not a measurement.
{"material": "amorphous SiO₂/largely crystalline HfO₂ with an oxide layer of 75% Ge and 25% Sc", "family": "dipole layers between amorphous silica and largely crystalline hafnia", "design": {"dopant": "Ge", "codopant": "Sc", "share": 25}, "added_cations_1e14_per_cm2": {"Ge": 5.44, "Sc": 1.81}, "method": "Learned potentials made this structure. NEP89 quenched the two films, and PET-MAD relaxed them, and then, with every mass set to 25 u, melted the middle of the stack at 5000 K, held it at 3200 K for 4.5 ps, cooled it to 1400 K in 9 ps and then to 100 K, and relaxed it. r²SCAN at 500 eV (PAW, Γ point, dipole correction) then relaxed it for up to 12 steps, towards 0.12 eV/Å. Atoms tagged 0 stayed where the potentials put them, and those tagged 2 moved as one body. The undoped stacks' and crystalline oxides' values were calculated beforehand in the DFT code, with the same PAW files. A threshold shift is the vacuum step of a blank, which is the same stack with a layer of HfO₂, less this stack's.", "check_against_measurements": "This method missed its check: for six elements, differences between mean shifts were 0.32 V off, where 0.25 was allowed and predicting no change gives 0.44. That supports a large change's direction, and not its size. The other quantities are unchecked. No measured shift was compared for Ge. Measured with Sc alone, in other stacks: −0.05 V for a whole film of its oxide, with fixed charge taken out (Adachi et al., ECS Transactions 11(4), 157, 2007).", "limits": "There is no silicon channel, gate metal or fixed charge, and the layer was put at the interface by hand. The potentials have no explicit long-range electrostatics. PET-MAD's energies favour large dipoles more than r²SCAN's do, so it probably exaggerates differences between layers. The slab's free faces can set its gap. The melt's height is fixed by an assumed volume for each oxide, which the added thickness mostly repeats.", "note": "This is one small glass. Its step scatters from glass to glass by 0.6 to 1.2 V, depending on the layer, so only the mean of many is a prediction. A state's shares are as the DFT code divides it among the atoms, and another division would give other shares.", "zero_of_the_shifts": "The blank only adds HfO₂ to HfO₂, which should shift nothing, yet its vacuum step lies 0.26 ± 0.05 V from that of the stack with no layer, for an unknown cause. So the zero of these shifts is unsure by about that much, and those from the blank were mostly more negative than the measured ones. This layer's mean shift is negative from the blank and positive from the stack with no layer, so the calculation doesn't show which way it moves a threshold.", "threshold_shift_of_all_cells_V": {"mean": -0.176, "standard_error": 0.079, "cells": 125, "mean_from_the_stack_with_no_layer": 0.093}, "r2SCAN": {"vacuum_step_hafnia_less_silica_eV": -1.23, "slab_gap_eV": 4.28, "highest_filled_state_shares": {"Si": 0.0, "O": 0.94, "Hf": 0.05, "Ge": 0.0, "Sc": 0.01}, "lowest_empty_state_shares": {"Si": 0.0, "O": 0.41, "Hf": 0.56, "Ge": 0.02, "Sc": 0.01}, "threshold_shift_V": -0.298, "largest_force_left_eV_per_angstrom": 0.111, "dopants": {"Ge": {"effective_coordination_number": 4.16, "oxygen_bond_angstrom": 1.773, "share_of_its_oxygens_on_Si": 0.18, "share_of_its_oxygens_on_Hf": 0.77}, "Sc": {"effective_coordination_number": 5.19, "oxygen_bond_angstrom": 2.09, "share_of_its_oxygens_on_Si": 0.0, "share_of_its_oxygens_on_Hf": 1.0}}, "Si_O_Si_bridges": 45, "oxygens_on_one_Si": 6, "O_O_bonds": 0}, "structure_from_the_learned_potentials": {"cell_angstrom": [10.5, 10.5, 29.0], "elements": "Si O O O O O O O O O Si O Si O O Si Si Si O O O O Si O O O O O Si O O Si O O O Si Si O O O O O O O O Si O Si O O Si Si Si O Si Si Si Si O O Si O O Si O O O Si O O Si O O O Hf Hf Hf O O Hf Hf O O O O Hf O O O Hf O O Hf O O O Hf O O Hf Hf Hf O Hf O O O O Hf O Hf O O O Hf Hf O O O O Hf O Hf O Hf O O O O Hf O O O O O O O Hf O O O O Hf Hf Ge Ge O O O Ge O Ge Ge O O O O O Ge Sc O O Sc O O O O", "tags": "10111111100010110000100100100100111111000100100010111111100011001100011121121111111122221112121212122121122122222111212221212212122211211121122211111111111111111111111", "positions_angstrom": [[5.403, 7.014, 11.693], [1.604, 3.578, 8.585], [8.82, 1.587, 9.776], [0.962, 1.675, 10.314], [6.675, 8.034, 11.419], [8.209, 9.587, 9.758], [7.169, 1.186, 11.892], [4.15, 6.806, 10.65], [5.187, 0.07, 10.627], [5.848, 6.997, 8.948], [1.526, 3.075, 7.052], [8.261, 9.441, 5.321], [8.411, 2.033, 11.291], [1.726, 1.472, 6.987], [10.148, 7.584, 14.426], [2.871, 7.235, 13.248], [8.939, 3.014, 5.967], [4.393, 4.19, 6.994], [9.164, 0.213, 7.444], [5.529, 4.785, 5.936], [3.416, 1.832, 9.636], [5.599, 0.946, 6.149], [9.341, 0.075, 5.826], [1.711, 7.976, 12.391], [7.541, 5.536, 7.505], [2.897, 3.779, 6.388], [1.859, 1.261, 12.804], [0.413, 10.182, 5.564], [8.28, 0.438, 8.764], [2.75, 5.681, 12.909], [4.138, 5.215, 8.227], [7.196, 8.347, 5.953], [2.089, 3.746, 11.315], [9.415, 8.092, 11.687], [0.9, 8.008, 9.942], [0.493, 8.476, 11.452], [2.085, 8.655, 9.056], [4.537, 1.708, 12.487], [1.435, 9.415, 7.804], [3.192, 10.084, 5.916], [8.231, 4.339, 5.264], [8.641, 5.783, 12.712], [5.116, 2.912, 7.69], [6.744, 0.899, 8.479], [8.331, 6.923, 9.72], [7.1, 5.345, 5.946], [7.702, 2.66, 6.991], [7.386, 6.855, 8.449], [2.808, 9.752, 10.011], [7.171, 6.848, 5.265], [2.075, 2.771, 9.959], [4.287, 6.606, 9.037], [0.618, 1.096, 11.78], [7.952, 3.582, 11.249], [3.988, 0.278, 9.577], [8.146, 8.237, 10.681], [5.671, 0.625, 12.068], [1.708, 10.411, 6.548], [7.702, 8.119, 7.482], [9.097, 1.572, 5.175], [3.26, 1.747, 13.48], [3.003, 3.299, 13.823], [4.488, 10.1, 8.145], [6.295, 1.896, 7.288], [3.124, 7.561, 8.448], [0.372, 10.048, 11.614], [5.653, 8.899, 5.971], [4.717, 10.113, 6.536], [10.487, 3.394, 6.478], [5.958, 5.519, 11.854], [2.056, 4.248, 12.914], [4.513, 7.596, 13.001], [4.74, 5.982, 23.825], [1.249, 6.012, 20.167], [7.774, 4.056, 19.718], [6.179, 9.485, 22.298], [10.485, 2.636, 18.354], [0.676, 5.875, 16.317], [5.524, 2.69, 16.252], [7.639, 0.701, 19.653], [2.837, 7.767, 19.676], [4.694, 9.512, 16.485], [6.418, 2.475, 20.107], [6.806, 6.002, 19.956], [2.298, 5.984, 23.773], [0.928, 2.484, 22.293], [9.991, 9.484, 23.824], [5.064, 0.735, 22.007], [3.757, 5.972, 19.936], [6.625, 4.241, 15.874], [6.321, 9.403, 20.154], [10.313, 7.734, 22.01], [5.856, 8.874, 14.751], [5.065, 7.733, 22.011], [7.159, 7.428, 14.455], [10.314, 4.235, 22.009], [2.424, 0.818, 19.639], [2.298, 2.485, 23.766], [4.668, 7.729, 18.511], [8.844, 4.233, 23.402], [6.182, 2.484, 22.303], [0.322, 5.941, 18.409], [9.991, 5.984, 23.824], [7.772, 7.888, 19.741], [1.779, 9.792, 16.195], [5.064, 4.233, 22.01], [2.34, 0.732, 21.811], [1.385, 4.139, 18.253], [0.93, 5.985, 22.298], [2.298, 9.488, 23.771], [3.592, 4.232, 23.399], [7.549, 2.487, 23.78], [7.592, 4.23, 21.818], [6.002, 0.567, 18.331], [2.739, 4.184, 19.738], [1.005, 7.966, 15.878], [7.592, 0.74, 21.818], [8.906, 9.605, 20.007], [7.591, 7.734, 21.817], [4.739, 9.483, 23.822], [3.592, 0.732, 23.396], [10.264, 3.062, 16.339], [6.178, 5.983, 22.3], [0.626, 4.352, 13.76], [3.593, 7.732, 23.4], [7.549, 9.488, 23.771], [3.721, 9.72, 19.38], [2.342, 4.236, 21.812], [1.34, 9.407, 20.184], [8.844, 7.734, 23.4], [9.992, 2.483, 23.822], [10.313, 0.734, 22.006], [9.728, 1.812, 12.24], [3.386, 1.245, 17.63], [4.74, 2.482, 23.825], [1.175, 2.545, 20.183], [0.815, 0.78, 18.39], [5.09, 2.474, 18.176], [7.549, 5.985, 23.773], [8.927, 2.311, 19.669], [9.46, 7.316, 18.958], [2.342, 7.734, 21.816], [0.929, 9.484, 22.297], [8.845, 0.734, 23.401], [5.285, 9.403, 18.42], [8.707, 6.671, 14.208], [9.755, 8.854, 16.773], [7.075, 8.636, 17.844], [8.683, 0.526, 17.83], [8.203, 9.675, 16.828], [6.786, 3.89, 13.919], [10.452, 4.502, 15.404], [7.33, 4.642, 12.478], [3.608, 0.829, 14.742], [5.685, 10.002, 13.222], [3.726, 2.366, 19.867], [5.664, 5.82, 16.352], [9.378, 4.564, 18.662], [3.27, 0.131, 16.287], [10.449, 9.438, 18.702], [1.539, 7.697, 18.027], [8.77, 5.224, 15.366], [5.266, 5.796, 18.328], [6.721, 4.037, 18.043], [4.074, 4.218, 18.175], [7.33, 9.997, 15.402], [2.646, 7.615, 14.784]]}, "structure_after_r2SCAN": {"cell_angstrom": [10.5, 10.5, 29.0], "elements": "Si O O O O O O O O O Si O Si O O Si Si Si O O O O Si O O O O O Si O O Si O O O Si Si O O O O O O O O Si O Si O O Si Si Si O Si Si Si Si O O Si O O Si O O O Si O O Si O O O Hf Hf Hf O O Hf Hf O O O O Hf O O O Hf O O Hf O O O Hf O O Hf Hf Hf O Hf O O O O Hf O Hf O O O Hf Hf O O O O Hf O Hf O Hf O O O O Hf O O O O O O O Hf O O O O Hf Hf Ge Ge O O O Ge O Ge Ge O O O O O Ge Sc O O Sc O O O O", "tags": "10111111100010110000100100100100111111000100100010111111100011001100011121121111111122221112121212122121122122222111212221212212122211211121122211111111111111111111111", "positions_angstrom": [[5.461, 7.019, 11.623], [1.604, 3.578, 8.585], [8.873, 1.582, 9.732], [1.001, 1.649, 10.299], [6.72, 8.052, 11.39], [8.235, 9.591, 9.749], [7.209, 1.217, 11.83], [4.162, 6.822, 10.63], [5.216, 0.05, 10.609], [5.848, 6.997, 8.948], [1.526, 3.075, 7.052], [8.261, 9.441, 5.321], [8.455, 2.053, 11.229], [1.726, 1.472, 6.987], [10.303, 7.47, 14.324], [2.97, 7.209, 13.172], [8.939, 3.014, 5.967], [4.393, 4.19, 6.994], [9.164, 0.213, 7.444], [5.529, 4.785, 5.936], [3.444, 1.816, 9.598], [5.599, 0.946, 6.149], [9.341, 0.075, 5.826], [1.791, 7.988, 12.37], [7.541, 5.536, 7.505], [2.897, 3.779, 6.388], [1.891, 1.31, 12.792], [0.413, 10.182, 5.564], [8.28, 0.438, 8.764], [2.842, 5.664, 12.805], [4.138, 5.215, 8.227], [7.196, 8.347, 5.953], [2.18, 3.716, 11.269], [9.45, 8.107, 11.684], [0.911, 8.027, 9.953], [0.535, 8.486, 11.472], [2.093, 8.663, 9.056], [4.581, 1.711, 12.436], [1.435, 9.415, 7.804], [3.192, 10.084, 5.916], [8.231, 4.339, 5.264], [8.736, 5.751, 12.583], [5.116, 2.912, 7.69], [6.744, 0.899, 8.479], [8.351, 6.924, 9.705], [7.1, 5.345, 5.946], [7.702, 2.66, 6.991], [7.386, 6.855, 8.449], [2.826, 9.747, 10.016], [7.171, 6.848, 5.265], [2.109, 2.746, 9.931], [4.284, 6.612, 9.021], [0.648, 1.11, 11.779], [8.002, 3.594, 11.096], [4.009, 0.266, 9.575], [8.193, 8.241, 10.664], [5.724, 0.636, 12.029], [1.708, 10.411, 6.548], [7.702, 8.119, 7.482], [9.097, 1.572, 5.175], [3.321, 1.748, 13.445], [3.097, 3.304, 13.801], [4.488, 10.1, 8.145], [6.295, 1.896, 7.288], [3.123, 7.566, 8.434], [0.409, 10.054, 11.68], [5.653, 8.899, 5.971], [4.717, 10.113, 6.536], [10.487, 3.394, 6.478], [6.027, 5.524, 11.729], [2.161, 4.228, 12.85], [4.603, 7.587, 12.941], [5.054, 5.882, 23.69], [1.533, 5.918, 20.044], [8.015, 3.959, 19.572], [6.492, 9.385, 22.163], [10.728, 2.539, 18.236], [0.802, 5.782, 16.215], [5.732, 2.554, 16.107], [7.901, 0.613, 19.514], [3.096, 7.655, 19.535], [4.885, 9.431, 16.365], [6.686, 2.376, 19.973], [7.063, 5.901, 19.824], [2.612, 5.884, 23.638], [1.242, 2.384, 22.158], [10.304, 9.384, 23.689], [5.378, 0.635, 21.872], [4.026, 5.863, 19.791], [6.8, 4.126, 15.712], [6.587, 9.307, 20.023], [10.626, 7.634, 21.875], [6.038, 8.845, 14.657], [5.379, 7.633, 21.876], [7.312, 7.376, 14.366], [10.628, 4.135, 21.874], [2.685, 0.722, 19.509], [2.612, 2.385, 23.631], [4.923, 7.627, 18.382], [9.158, 4.133, 23.266], [6.495, 2.384, 22.168], [0.569, 5.831, 18.312], [10.304, 5.884, 23.689], [8.022, 7.782, 19.596], [1.948, 9.684, 16.155], [5.378, 4.133, 21.875], [2.653, 0.632, 21.676], [1.635, 4.04, 18.115], [1.243, 5.885, 22.163], [2.612, 9.388, 23.636], [3.906, 4.132, 23.264], [7.863, 2.387, 23.645], [7.906, 4.13, 21.682], [6.244, 0.462, 18.201], [3.002, 4.072, 19.597], [1.159, 7.863, 15.787], [7.905, 0.64, 21.682], [9.158, 9.509, 19.843], [7.905, 7.634, 21.682], [5.053, 9.383, 23.687], [3.906, 0.632, 23.261], [10.438, 2.981, 16.228], [6.492, 5.883, 22.165], [0.716, 4.319, 13.652], [3.907, 7.632, 23.265], [7.862, 9.388, 23.636], [3.978, 9.616, 19.248], [2.656, 4.136, 21.677], [1.615, 9.302, 20.047], [9.157, 7.634, 23.265], [10.306, 2.383, 23.686], [10.626, 0.634, 21.871], [9.756, 1.845, 12.201], [3.606, 1.149, 17.527], [5.053, 2.382, 23.69], [1.447, 2.456, 20.051], [1.05, 0.686, 18.284], [5.34, 2.368, 18.038], [7.863, 5.885, 23.638], [9.182, 2.219, 19.546], [9.714, 7.213, 18.85], [2.655, 7.634, 21.681], [1.243, 9.384, 22.162], [9.158, 0.634, 23.266], [5.543, 9.3, 18.305], [8.841, 6.597, 14.1], [9.945, 8.766, 16.663], [7.309, 8.548, 17.702], [8.895, 0.478, 17.678], [8.416, 9.618, 16.692], [6.882, 3.841, 13.751], [10.572, 4.425, 15.299], [7.403, 4.648, 12.336], [3.669, 0.782, 14.665], [5.783, 10.014, 13.176], [3.995, 2.259, 19.747], [5.836, 5.688, 16.207], [9.63, 4.465, 18.555], [3.436, 0.028, 16.198], [10.71, 9.332, 18.577], [1.773, 7.575, 17.896], [8.893, 5.125, 15.238], [5.504, 5.684, 18.178], [6.96, 3.931, 17.891], [4.318, 4.098, 18.041], [7.531, 9.955, 15.276], [2.798, 7.52, 14.728]]}, "run_times": ["melt and quench of 2 cells with the learned potential PET-MAD, 64 runs (167 atoms): 2,068 to 11,118 s each on 4 vCPUs (AMD EPYC, Intel Xeon).", "r²SCAN relaxation, 128 runs (167 atoms): 99 to 1,210 s each on 16 vCPUs (AMD EPYC, Intel Xeon).", "HSE06 single point, 4 runs (167 atoms): 429 to 736 s each on 16 vCPUs (AMD EPYC)."]}